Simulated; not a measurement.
{"formula": "MgAl2O4", "space_group": "Fd-3m", "property": "a dopant's or impurity's charge states, levels and formation energy", "of": {"defect": "Ta on Al's site"}, "series": ["Guests on Al's site in MgAl2O4 (Fd-3m)", "Ta on Al's site in different crystals"], "results": {"r²SCAN": {"method": {"name": "r²SCAN supercell at one k-point, searched from several starting structures in PBEsol, corrected for its size, and set against HSE06's band edges, with the energies of the states that are stable or nearly so from a larger supercell of 182 atoms", "program": "VASP 6.6.1 for the supercells and the alignment of the band edges, and our DFT code for the host's permittivities, gap in HSE06 and competing phases, with our own scripts for the search, the relaxations and the size correction", "known_error": "As it's run here, against 33 measured levels of 4d and 5d metals on a site (21 in Si or Ge), this method was 0.18 eV off on average, or 14% of the gap (35% at worst), and mostly too high, where guessing mid-gap is 26% off. Any that it didn't find in the gap (5) count as at its edge. That passed our mark. The tests of the method as it's run here weren't blind: the calculation, and our rules for which values count, were refined after results on those cases had been seen, though nothing was fitted to them. Formation energies were checked only for 8 interstitial 3d metals in Si, and were 0.43 eV (16%) from measured ones on average, and mostly too low.", "formation_energies": "They are VASP's, all lowered by 0.23 eV, which is our DFT code's difference from it on single points at a charge of +2, each with its own elements. That is because VASP's PAW files here are lighter. At a charge of −1 the shifted energy still lies about 0.12 eV below our DFT code's."}, "values": {"host_band_gap_in_HSE06_eV": 7.18, "stable_charges": [2, 1, 0, -1], "transition_levels": [{"charges": "+2/+1", "above_valence_band_eV": 4.18, "below_conduction_band_eV": 3.0}, {"charges": "+1/0", "above_valence_band_eV": 5.24, "below_conduction_band_eV": 1.94}, {"charges": "0/-1", "above_valence_band_eV": 6.18, "below_conduction_band_eV": 1.0}], "formation_energy_with_fermi_level_at_valence_band_top_eV": {"+2": -6.45, "+1": -2.27, "0": 2.97, "-1": 9.15, "-2": 16.92}, "formation_energy_with_fermi_level_in_mid_gap_eV": 0.73, "growth_for_these_energies": {"favours_the_defect": "most", "chemical_potentials_from_elements_at_0_K_eV": {"Ta": 0.0, "Al": -1.71}, "in_equilibrium_with": ["elemental Ta", "solid Mg₄Ta₂O₉ from the Materials Project", "solid MgTa₂O₆ from the Materials Project"]}, "unpaired_electrons": {"+2": 0, "+1": 1, "0": 2, "-1": 3}, "capture_of_a_carrier": {"charge_before": 1, "captures": "hole", "zero_phonon_line_eV": 4.18, "relaxation_energy_eV": 1.28, "mean_phonon_energy_meV": 81, "huang_rhys_factor": 15.9, "classical_barrier_to_nonradiative_capture_eV": 1.64, "emission_peak_if_radiative_eV": 2.9, "emission_width_at_300_K_eV": 0.79}}, "bader_charges": {"method": "Bader's partition of r²SCAN's density in our DFT code, on VASP's structures and spins, in units of e. They are usually much smaller than formal charges.", "by_the_cell's_charge": {"+2": {"guest": 3.04, "atom_that_it_replaces": 2.59, "nearest_neighbours": [{"element": "O", "count": 6, "mean_charge": -1.54, "in_the_perfect_crystal": -1.73}]}, "+1": {"guest": 2.56, "atom_that_it_replaces": 2.59, "nearest_neighbours": [{"element": "O", "count": 6, "mean_charge": -1.6, "in_the_perfect_crystal": -1.73}]}, "0": {"guest": 2.03, "atom_that_it_replaces": 2.59, "nearest_neighbours": [{"element": "O", "count": 6, "mean_charge": -1.64, "in_the_perfect_crystal": -1.73}]}, "−1": {"guest": 1.47, "atom_that_it_replaces": 2.59, "nearest_neighbours": [{"element": "O", "count": 6, "mean_charge": -1.68, "in_the_perfect_crystal": -1.73}]}}}, "second_code": {"method": "Our DFT code repeated the stable states in r²SCAN as single points on VASP's structures and spins, with its own PAW files and its own energies of the elements. It then searched each for a lower electronic state, with the spin free and the atoms held. The structures, the band edges, any change in a larger supercell and any hydrogen-like estimate are taken from the first calculation, so those aren't checked.", "levels_above_valence_band": {"(+2/+1)": {"VASP_eV": 4.18, "dft_eV": 4.26, "difference_as_percent_of_the_gap": 1.1}, "(+1/0)": {"VASP_eV": 5.24, "dft_eV": 5.28, "difference_as_percent_of_the_gap": 0.5}, "(0/−1)": {"VASP_eV": 6.18, "dft_eV": 6.19, "difference_as_percent_of_the_gap": 0.1}}, "formation_energy_from_the_elements_in_mid_gap": {"VASP_eV": 2.67, "dft_eV": 2.44, "difference_as_percent": -8.6}, "search_by_charge": {"+2": "It found no state more than 0.05 eV lower.", "+1": "It found no state more than 0.05 eV lower.", "0": "It found no state more than 0.05 eV lower.", "−1": "It found no state more than 0.05 eV lower."}}, "g0w0": {"method": "Our DFT code ran G₀W₀ from r²SCAN, without spin–orbit coupling, on the host's own cell, with a k-mesh of 3×3×3, and on the defect's closed shells, with the supercell's 84 sites and one k-point. A closed shell's quasiparticle gives the level with the atoms held, and our own code corrects that for the cell's size, taking its charge as a point. VASP's energy of the relaxation that follows is added where an electron leaves, and subtracted where one arrives. A level that takes several electrons at once is the mean of its steps. These levels weren't converged in the cell's size or checked against measurements, and a d or f level can depend strongly on the functional from which G₀W₀ starts.", "host's_gap_eV": 8.76, "levels": {"(+2/+1)": {"r²SCAN's_level_as_percent_of_HSE06's_gap": 58, "G₀W₀'s_level_above_its_valence_band_eV": 4.81, "as_percent_of_its_gap": 55, "steps": [{"from_charge": 2, "to_charge": 1, "G₀W₀'s_level_with_the_atoms_held_eV": 6.0, "r²SCAN's_relaxation_energy_eV": 1.26, "change_in_a_larger_supercell_eV": 0.08}]}}}}, "HSE06": {"method": {"name": "HSE06 supercell at one k-point, with the atoms relaxed from where r²SCAN left them after a search in PBEsol, and corrected for its size, with r²SCAN's changes of energy in a larger supercell of 182 atoms", "program": "Our DFT code, after the semilocal runs in VASP 6.6.1, with our own scripts for the search, the relaxations and the size correction", "known_error": "As it's run here, against 33 measured levels of 4d and 5d metals on a site (21 in Si or Ge), this method was 0.12 eV off on average, or 10% of the gap (32% at worst), and mostly too high, where guessing mid-gap is 26% off. Any that it didn't find in the gap (6) count as at its edge. That passed our mark. The tests of the method as it's run here weren't blind: the calculation, and our rules for which values count, were refined after results on those cases had been seen, though nothing was fitted to them."}, "values": {"host_band_gap_eV": 7.18, "stable_charges": [2, 1, 0, -1], "transition_levels": [{"charges": "+2/+1", "above_valence_band_eV": 4.12, "below_conduction_band_eV": 3.06}, {"charges": "+1/0", "above_valence_band_eV": 5.2, "below_conduction_band_eV": 1.98}, {"charges": "0/-1", "above_valence_band_eV": 6.18, "below_conduction_band_eV": 1.0}], "capture_of_a_carrier": {"charge_before": 1, "captures": "hole", "zero_phonon_line_eV": 4.12, "relaxation_energy_eV": 1.26, "mean_phonon_energy_meV": 82, "huang_rhys_factor": 15.3, "classical_barrier_to_nonradiative_capture_eV": 1.62, "emission_peak_if_radiative_eV": 2.86, "emission_width_at_300_K_eV": 0.79}}}, "DD-RSH-CAM": {"method": {"name": "DD-RSH-CAM supercell at one k-point, with the atoms relaxed from where r²SCAN left them after a search in PBEsol, and corrected for its size, with r²SCAN's changes of energy in a larger supercell of 182 atoms", "program": "Our DFT code, after the semilocal runs in VASP 6.6.1, with our own scripts for the search, the relaxations and the size correction", "known_error": "As it's run here, against 31 measured levels of 4d and 5d metals on a site (21 in Si or Ge), this method was 0.17 eV off on average, or 13% of the gap (32% at worst), and mostly too high, where guessing mid-gap is 25% off. Any that it didn't find in the gap (6) count as at its edge. That passed our mark. It gave no value for 2 more. The tests of the method as it's run here weren't blind: the calculation, and our rules for which values count, were refined after results on those cases had been seen, though nothing was fitted to them."}, "values": {"host_band_gap_eV": 9.23, "stable_charges": [2, 1, 0, -1], "transition_levels": [{"charges": "+2/+1", "above_valence_band_eV": 5.41, "below_conduction_band_eV": 3.82}, {"charges": "+1/0", "above_valence_band_eV": 6.57, "below_conduction_band_eV": 2.67}, {"charges": "0/-1", "above_valence_band_eV": 7.62, "below_conduction_band_eV": 1.61}], "capture_of_a_carrier": {"charge_before": 1, "captures": "hole", "zero_phonon_line_eV": 5.41, "relaxation_energy_eV": 1.36, "mean_phonon_energy_meV": 85, "huang_rhys_factor": 16.1, "classical_barrier_to_nonradiative_capture_eV": 3.01, "emission_peak_if_radiative_eV": 4.05, "emission_width_at_300_K_eV": 0.83}}}}, "agreement": "The functionals r²SCAN, HSE06 and DD-RSH-CAM agree that this defect can turn positive (a donor level) or negative (an acceptor level), and that it is stable at a charge of +2, +1, 0 and −1. A level counts here however deep it is, and needn't dope the crystal. Of the levels that can be compared, (0/−1) differs most: r²SCAN, HSE06 and DD-RSH-CAM put it 86%, 86% and 83% of the way up their gaps, and differ by 3% of the gap. These results aren't independent: the hybrids start from r²SCAN's structures and spins, or from each other's, and try no other charge, and r²SCAN takes HSE06's band edges.", "formation_energy_from_the_elements_in_mid_gap": {"about": "The guest comes from its element at 0 K, and any atom that it replaces returns to its own, so no compound limits their chemical potentials. The Fermi level is in the middle of HSE06's gap, and each method has its own lowest charge there. The elements have r²SCAN's structures and magnetic orders in each method, but for weak moments and moves worth under 0.05 eV, and any change that r²SCAN found in a larger supercell is added in each. Unless it's noted otherwise, the r²SCAN and rev-vdW-DF2 values are VASP's, shifted by our DFT code's difference from it on single points in r²SCAN. The HSE06 value comes from the same code and supercells as its levels, with no dispersion forces. The rev-vdW-DF2 value comes from single points in VASP on r²SCAN's structures and spins, at each charge within 0.5 eV of the lowest in r²SCAN. HSE06's and rev-vdW-DF2's formation energies haven't been checked against measurements. HSE06's value rests on elemental Ta, and a hybrid is poorly suited to a metal with partly filled d bands. The shift of VASP's values is 0.23 eV downwards.", "r²SCAN": {"program": "VASP, shifted towards our DFT code", "charge": 2, "energy_eV": 2.44}, "HSE06": {"program": "our DFT code", "charge": 2, "energy_eV": 2.46, "by_charge_with_fermi_level_at_valence_band_top_eV": {"+2": -4.73, "+1": -0.61, "0": 4.59, "−1": 10.78}}, "rev-vdW-DF2": {"program": "VASP, shifted towards our DFT code", "charge": 2, "energy_eV": 2.62}, "agreement": {"on_the_sign": "they agree", "spread_eV": 0.18, "spread_as_percent_of_the_mean_size": 7}}, "explaining_quantities": {"about": "These are for the first supercell, and the charges that came out stable, except those whose energy is only an estimate. Each functional relaxes from the last one's structure, and stops once it's predicted to gain under 8 meV more (16 in r²SCAN, after its first step), so distances may be a few hundredths of an Å off its own minimum, or still the last one's. One k-point can split bonds that should be equal, by as much as 6% for a soft centre in a narrow gap, and so a splitting of that size doesn't show a real distortion. A guest's move off its site may be false too. Orbitals are Kohn–Sham ones at the supercell's one k-point, which misses the band edges, and count from that functional's own valence-band top with no correction for the cell's charge, so they aren't transition levels. The nearest atoms needn't all be bonded.", "host_band_edges_on_r²SCAN's_structure_with_the_mean_potentials_aligned": {"r²SCAN": {"valence_band_top_eV": 0.0, "conduction_band_bottom_eV": 6.2}, "HSE06": {"valence_band_top_eV": -0.86, "conduction_band_bottom_eV": 6.32}}, "host_static_permittivity_in_r²SCAN_principal_values": [8.0, 8.0, 8.0], "r²SCAN": {"moments_and_shares": "within VASP's atomic spheres", "nearest_atoms_of_the_replaced_atom_Å": {"O": [1.92, 1.92, 1.92, 1.92, 1.92, 1.92]}, "by_charge": {"+2": {"no_atom_moved_in_this_functional": true, "nearest_atoms_Å": {"O": [1.98, 1.98, 1.98, 1.98, 1.98, 1.98]}, "guest_off_its_site_Å": 0.0, "largest_move_of_a_host_atom_Å": 0.11, "the_cell's_moment_μB": 0, "highest_filled_orbital": {"eV": -0.13, "percent_on_the_guest": 0}, "lowest_empty_orbital": {"eV": 4.12, "percent_on_the_guest": 81}}, "+1": {"nearest_atoms_Å": {"O": [2.0, 2.0, 2.08, 2.08, 2.08, 2.08]}, "guest_off_its_site_Å": 0.0, "largest_move_of_a_host_atom_Å": 0.18, "the_cell's_moment_μB": 1, "moment_on_the_guest_μB": 0.72, "highest_filled_orbital": {"eV": 3.75, "percent_on_the_guest": 80}, "lowest_empty_orbital": {"eV": 4.73, "percent_on_the_guest": 82}}, "0": {"nearest_atoms_Å": {"O": [2.09, 2.1, 2.1, 2.1, 2.18, 2.18]}, "guest_off_its_site_Å": 0.0, "largest_move_of_a_host_atom_Å": 0.29, "the_cell's_moment_μB": 2, "moment_on_the_guest_μB": 1.35, "highest_filled_orbital": {"eV": 4.35, "percent_on_the_guest": 82}, "lowest_empty_orbital": {"eV": 5.3, "percent_on_the_guest": 82}}, "-1": {"nearest_atoms_Å": {"O": [2.17, 2.17, 2.18, 2.18, 2.18, 2.21]}, "guest_off_its_site_Å": 0.14, "largest_move_of_a_host_atom_Å": 0.4, "the_cell's_moment_μB": 3, "moment_on_the_guest_μB": 1.8, "highest_filled_orbital": {"eV": 4.95, "percent_on_the_guest": 82}, "lowest_empty_orbital": {"eV": 6.6, "percent_on_the_guest": 44}}}}, "HSE06": {"moments_and_shares": "Hirshfeld's and Voronoi's, in our DFT code", "nearest_atoms_of_the_replaced_atom_Å": {"O": [1.92, 1.92, 1.92, 1.92, 1.92, 1.92]}, "by_charge": {"+2": {"nearest_atoms_Å": {"O": [1.97, 1.97, 1.97, 1.97, 1.97, 1.97]}, "guest_off_its_site_Å": 0.0, "largest_move_of_a_host_atom_Å": 0.11, "the_cell's_moment_μB": 0, "highest_filled_orbital": {"eV": -0.15, "percent_on_the_guest": 0}, "lowest_empty_orbital": {"eV": 5.5, "percent_on_the_guest": 61}}, "+1": {"nearest_atoms_Å": {"O": [1.98, 1.98, 2.06, 2.06, 2.06, 2.06]}, "guest_off_its_site_Å": 0.0, "largest_move_of_a_host_atom_Å": 0.16, "the_cell's_moment_μB": 1, "moment_on_the_guest_μB": 0.73, "highest_filled_orbital": {"eV": 4.03, "percent_on_the_guest": 62}, "lowest_empty_orbital": {"eV": 6.16, "percent_on_the_guest": 61}}, "0": {"nearest_atoms_Å": {"O": [2.08, 2.08, 2.08, 2.08, 2.15, 2.16]}, "guest_off_its_site_Å": 0.0, "largest_move_of_a_host_atom_Å": 0.27, "the_cell's_moment_μB": 2, "moment_on_the_guest_μB": 1.42, "highest_filled_orbital": {"eV": 4.79, "percent_on_the_guest": 60}, "lowest_empty_orbital": {"eV": 6.78, "percent_on_the_guest": 59}}, "-1": {"nearest_atoms_Å": {"O": [2.17, 2.17, 2.17, 2.17, 2.17, 2.19]}, "guest_off_its_site_Å": 0.11, "largest_move_of_a_host_atom_Å": 0.38, "the_cell's_moment_μB": 3, "moment_on_the_guest_μB": 2.0, "highest_filled_orbital": {"eV": 5.33, "percent_on_the_guest": 63}, "lowest_empty_orbital": {"eV": 7.72, "percent_on_the_guest": 18}}}}, "DD-RSH-CAM": {"moments_and_shares": "Hirshfeld's and Voronoi's, in our DFT code", "nearest_atoms_of_the_replaced_atom_Å": {"O": [1.91, 1.91, 1.91, 1.91, 1.91, 1.91]}, "by_charge": {"+2": {"nearest_atoms_Å": {"O": [1.96, 1.96, 1.96, 1.96, 1.96, 1.96]}, "guest_off_its_site_Å": 0.0, "largest_move_of_a_host_atom_Å": 0.11, "the_cell's_moment_μB": 0, "highest_filled_orbital": {"eV": -0.16, "percent_on_the_guest": 0}, "lowest_empty_orbital": {"eV": 7.88, "percent_on_the_guest": 61}}, "+1": {"nearest_atoms_Å": {"O": [1.98, 1.98, 2.06, 2.06, 2.06, 2.06]}, "guest_off_its_site_Å": 0.0, "largest_move_of_a_host_atom_Å": 0.16, "the_cell's_moment_μB": 1, "moment_on_the_guest_μB": 0.74, "highest_filled_orbital": {"eV": 4.23, "percent_on_the_guest": 64}, "lowest_empty_orbital": {"eV": 8.56, "percent_on_the_guest": 57}}, "0": {"nearest_atoms_Å": {"O": [2.08, 2.08, 2.08, 2.08, 2.15, 2.15]}, "guest_off_its_site_Å": 0.0, "largest_move_of_a_host_atom_Å": 0.27, "the_cell's_moment_μB": 2, "moment_on_the_guest_μB": 1.45, "highest_filled_orbital": {"eV": 5.15, "percent_on_the_guest": 62}, "lowest_empty_orbital": {"eV": 9.19, "percent_on_the_guest": 56}}, "-1": {"nearest_atoms_Å": {"O": [2.17, 2.17, 2.18, 2.18, 2.18, 2.18]}, "guest_off_its_site_Å": 0.08, "largest_move_of_a_host_atom_Å": 0.36, "the_cell's_moment_μB": 3, "moment_on_the_guest_μB": 2.07, "highest_filled_orbital": {"eV": 5.83, "percent_on_the_guest": 56}, "lowest_empty_orbital": {"eV": 9.92, "percent_on_the_guest": 11}}}}}, "structure": {"host": {"relaxed_in": "r²SCAN", "relaxed_by": "our DFT code", "origin_choice": 2, "cell": {"a": 8.085}, "sites": [["Mg", "8a", 0.125, 0.125, 0.125], ["Al", "16d", 0.5, 0.5, 0.5], ["O", "32e", 0.2636, 0.2636, 0.2636]], "starting_structure": "a measured one from the Crystallography Open Database"}, "defect_in_r²SCAN": {"supercell_vectors_Å": [[-8.085, -4.042, 4.042], [-4.042, 4.042, 8.085], [-4.042, 8.085, -4.042]], "the_16_nearest_atoms_from_the_guest_by_charge_Å": {"+2": [["O", 1.97, 0.11, 0.11], ["O", -0.11, -0.11, -1.97], ["O", 0.11, 1.97, 0.11], ["O", 0.11, 0.11, 1.97], ["O", -1.97, -0.11, -0.11], ["O", -0.11, -1.97, -0.11], ["Al", 2.09, 0.01, 2.09], ["Al", -2.1, -0.01, -2.09], ["Al", 0.01, 2.09, 2.1], ["Al", 2.1, 2.09, 0.02], ["Al", -0.02, -2.1, -2.1], ["Al", -2.1, -2.1, -0.01], ["O", -1.9, -1.89, -1.9], ["O", 1.9, 1.89, 1.9], ["Mg", -1.05, 3.08, -1.05], ["Mg", 1.05, -3.08, 1.05]], "+1": [["O", -1.99, -0.13, -0.12], ["O", 1.99, 0.13, 0.12], ["O", -0.14, -0.19, -2.06], ["O", 0.14, 0.19, 2.06], ["O", -0.14, -2.06, -0.19], ["O", 0.15, 2.06, 0.19], ["Al", -2.07, -0.03, -2.1], ["Al", 2.07, 0.03, 2.11], ["Al", -2.08, -2.11, -0.03], ["Al", 2.08, 2.11, 0.03], ["Al", -0.03, -2.09, -2.1], ["Al", 0.03, 2.1, 2.1], ["O", -1.95, -1.92, -1.92], ["O", 1.95, 1.93, 1.92], ["Mg", 1.03, -3.06, 1.03], ["Mg", 1.02, 1.03, -3.06]], "0": [["O", 2.08, 0.21, 0.16], ["O", -2.08, -0.22, -0.16], ["O", -0.16, -0.22, -2.08], ["O", 0.15, 0.22, 2.08], ["O", 0.22, 2.15, 0.22], ["O", -0.22, -2.16, -0.22], ["Al", 2.08, 0.05, 2.08], ["Al", -2.08, -0.06, -2.08], ["Al", 2.09, 2.11, 0.05], ["Al", 0.05, 2.11, 2.09], ["Al", -2.09, -2.11, -0.05], ["Al", -0.05, -2.11, -2.09], ["Mg", -1.01, 3.03, -1.01], ["Mg", 1.01, -3.03, 1.0], ["Mg", 1.01, 1.02, -3.03], ["Mg", -3.03, 1.02, 1.01]], "-1": [["O", 2.13, 0.37, 0.21], ["O", 0.21, 0.37, 2.13], ["O", -0.32, -2.13, -0.33], ["O", -0.26, -0.12, -2.16], ["O", -2.16, -0.12, -0.27], ["O", 0.16, 2.19, 0.16], ["Al", 2.06, 0.2, 2.06], ["Al", -2.16, -1.99, -0.12], ["Al", -0.12, -1.99, -2.16], ["Al", -2.12, 0.05, -2.12], ["Al", 0.01, 2.2, 2.04], ["Al", 2.04, 2.2, 0.01], ["Mg", 0.95, -2.86, 0.95], ["Mg", -1.03, -0.89, 2.91], ["Mg", 2.91, -0.89, -1.03], ["Mg", 0.93, 1.11, -3.05]]}}}, "notes": {"on all the methods": ["Charges from +2 to −2 were calculated, in a supercell of 84 atoms whose images lie 9.9 Å apart. There, at one mean-value k-point, away from Γ, VASP relaxed 40 defect structures with PBEsol, and then, with r²SCAN, the best at each charge that the defect held. A relaxation stops, often at its first step in the second functional, once it is predicted to gain under 4 meV more in the first or 8 meV in the second (16 after its first step), and that gain is counted. One that runs out of steps may have up to 50 meV left. The size correction (after Kumagai and Oba) uses a static permittivity of 8.0. Of the structures in PBEsol, 16 began from random distortions, at charges of +2, +1, 0 and −1. Where PBEsol left other forms near the best there, the lowest few were relaxed in r²SCAN too. Last, two in PBEsol began from the best structure of a nearby charge. That stage found no clearly lower state that is counted.", "Only the nearest neighbours are listed, so longer bonds may be left out.", "Every value leaves out spin–orbit coupling, which in r²SCAN hardly changes the host's gap. It is strong in the 5d shell of Ta, so any level or spin that involves that shell is less sure.", "The host was relaxed with its symmetry kept. On a coarser k-mesh that both codes took, VASP's gap with the supercell's PAW files differs from our DFT code's in HSE06 by −0.018 eV (−0.3%), and in DD-RSH-CAM by −0.079 eV (−0.9%). The conduction-band bottom is set by our DFT code's gap, so depths below it from VASP's cells would change by as much against VASP's own.", "DD-RSH-CAM's share of exact exchange comes from the electronic permittivity in r²SCAN, and wasn't made self-consistent. Fitted to the screening in the random-phase approximation on r²SCAN's bands, its inverse range is 1.50 Å⁻¹.", "The search can still miss a lower structure. In 91 settled defects of a random sample, twelve further random starting structures at each charge that they held lowered the least energy at some Fermi level by over 0.1 eV in 11, in r²SCAN's first supercell. The median of those falls was 0.4 eV (17% of the gap), and the largest 1.9 eV. Counting unstable charges too, 27 of 424 states fell by over 0.1 eV. This record's values include no such further random structures.", "To scale any error here, 0.1 eV is 1.4% of this crystal's gap in HSE06. The tests and other runs of ours that the methods' notes cite mostly used earlier builds of the programs."], "on r²SCAN": ["Aligned by the mean electrostatic potential, HSE06's valence-band top lies 0.86 eV below r²SCAN's, and its conduction-band bottom 0.11 eV above r²SCAN's, whose gap is 6.20 eV with the supercell's settings. Unless it is said below, a deep level stays put while those edges move, so its depth changes by that edge's shift.", "With r²SCAN, VASP also relaxed the states that are stable or nearly so in a larger supercell, of 182 atoms whose images lie 12.8 Å apart, and corrected them likewise. That changed their energies by −0.15 eV at +2, −0.07 eV at +1, −0.08 eV at 0 and −0.17 eV at −1. The results include those changes, while the structures and the relaxation that follows a capture are the first cell's. Any other charge takes the change of the nearest one that was repeated. Counting from the valence-band top, the first cell alone gave (+2/+1) at 4.10 eV; (+1/0) at 5.26 eV; (0/−1) at 6.27 eV. A still larger cell might move the formation energy by up to as much again, either way.", "At a charge of +2, it has 6 O at 1.98 Å, where Al had 6 O at 1.92 Å. At a charge of +1, with one unpaired electron and 85% of the atoms' spin on one Ta, it has 6 O at 2.00 to 2.08 Å, where Al had 6 O at 1.92 Å. At a charge of 0, with two unpaired electrons and 87% of the atoms' spin on one Ta, it has 6 O at 2.09 to 2.18 Å, where Al had 6 O at 1.92 Å. At a charge of −1, with three unpaired electrons and 85% of the atoms' spin on one Ta, it has 6 O at 2.17 to 2.21 Å, where Al had 6 O at 1.92 Å.", "At a charge of +1 the defect can capture a hole from the valence-band top, which frees 4.18 eV. The atoms then move, by 1.3 amu^½ Å in mass-weighted distance, and give 1.28 eV to phonons, so the emission peaks at 2.90 eV. Of that relaxation, 0.43 eV is the correction for the cell's size, mostly for the ions' polarisation beyond it. The motion and its forces are only those within the cell. By the forces that set off that motion, the phonons' mean energy is 81 meV, and so the Huang–Rhys factor is 16. That makes the band 0.76 eV wide at half its height in the cold, and 0.79 eV at 300 K. The two states' parabolas cross 1.6 eV up, which is the classical barrier to capture without light. Any error in HSE06's gap passes into these energies. Stiff modes rule the phonons' mean energy, so the Huang–Rhys factor is a lower bound. This isn't the light of a transition within Ta's own d or f shells, which wasn't calculated. The hole is taken from its band's edge, though by this method it first traps itself in this crystal, by 0.67 eV, which would lower the zero-phonon line by as much. In our tests of an earlier version of this method in GaN, emission peaks were 0.15 to 0.9 eV too low, or 4 to 26% of its gap.", "Where Ta has a partly filled d or f shell, its levels are less sure, since r²SCAN misplaces such a shell.", "O₂ is taken as no richer than at 1000 K and 1 bar, and all else is at 0 K. With the Fermi level less than 3.23 eV above the valence-band top its energy is below zero, so it would form until it had pushed the Fermi level back.", "HSE06 often makes so wide a gap too narrow, by a few tenths of an eV or, in the widest, by over 2 eV, so levels may lie further from one edge or both than is given, and one just inside the true gap may be missed. The edges' error also passes into the formation energies of charged states, and of those with a shallow or localised carrier.", "The chemical potentials rest on energies at 0 K in r²SCAN, by our DFT code, of the elements, the host and any competing phases, each relaxed within its symmetry and searched for lower magnetic states in small cells. Those phases were picked from lists of known and predicted crystals by earlier calculations and learned potentials' estimates, so one may have been missed. Unmeasured cells that seem to be only the host with a little of the guest weren't counted."], "on HSE06": ["Our DFT code then relaxed the perfect cell and five of the defect's structures in HSE06, on the same lattice. The perfect cell's atoms hardly moved. The valence-band top and the gap of 7.18 eV are HSE06's by our DFT code for the crystal's own cell, whose atoms were relaxed likewise, but on a k-mesh and with its symmetry kept. That hardly changed the gap.", "At each structure's end our DFT code searched for a lower electronic state, with the net spin free. The atoms were held in that search, so it can miss a state that is lower only once they have moved. For the states that count it found none more than 0.03 eV lower.", "With r²SCAN, VASP also relaxed the states that are stable or nearly so in a larger supercell, of 182 atoms whose images lie 12.8 Å apart, and corrected them likewise. That changed their energies by −0.15 eV at +2, −0.07 eV at +1, −0.08 eV at 0 and −0.17 eV at −1. HSE06 wasn't run in that cell, and its energies at those charges are given the same changes. Any other charge takes the change of the nearest one that was repeated.", "As the Fermi level rises through the gap, the defect's charge goes from +2 to +1, then 0, then −1. (+2/+1) lies 4.12 eV above the valence-band top and 3.06 eV below the conduction-band bottom. (+1/0) lies 5.20 eV above the valence-band top and 1.98 eV below the conduction-band bottom. (0/−1) lies 6.18 eV above the valence-band top and 1.00 eV below the conduction-band bottom.", "Counting from the valence-band top, the study from r²SCAN's energies, in the same gap, has (+2/+1) at 4.18 eV; (+1/0) at 5.24 eV; (0/−1) at 6.18 eV.", "At a charge of +2, it has 6 O at 1.97 Å, where Al had 6 O at 1.92 Å. At a charge of +1, with one unpaired electron and 73% of the atoms' spin on one Ta, it has 6 O at 1.98 to 2.06 Å, where Al had 6 O at 1.92 Å. At a charge of 0, with two unpaired electrons and 71% of the atoms' spin on one Ta, it has 6 O at 2.08 to 2.16 Å, where Al had 6 O at 1.92 Å. At a charge of −1, with three unpaired electrons and 67% of the atoms' spin on one Ta, it has 6 O at 2.17 Å, where Al had 6 O at 1.92 Å.", "The defect's own relaxation in HSE06 gained 0.01 eV at +2, 0.02 eV at +1, 0.02 eV at 0, 0.01 eV at −1 and 0.01 eV at −2.", "At a charge of +1 the defect can capture a hole from the valence-band top, which frees 4.12 eV. The atoms then move, by 1.3 amu^½ Å in mass-weighted distance, and give 1.26 eV to phonons, so the emission peaks at 2.86 eV. Of that relaxation, 0.45 eV is the correction for the cell's size, mostly for the ions' polarisation beyond it. The motion and its forces are only those within the cell. By the forces that set off that motion, the phonons' mean energy is 82 meV, and so the Huang–Rhys factor is 15. That makes the band 0.76 eV wide at half its height in the cold, and 0.79 eV at 300 K. The two states' parabolas cross 1.6 eV up, which is the classical barrier to capture without light. Any error in HSE06's gap passes into these energies. Stiff modes rule the phonons' mean energy, so the Huang–Rhys factor is a lower bound. This isn't the light of a transition within Ta's own d or f shells, which wasn't calculated. This hybrid's light, as it's calculated here, wasn't checked against measurement.", "Where Ta has a partly filled d or f shell, its levels are less sure, since its starting structures and spins come from semilocal functionals, and a hybrid too can misplace such a shell.", "HSE06 often makes so wide a gap too narrow, by a few tenths of an eV or, in the widest, by over 2 eV, so levels may lie further from one edge or both than is given, and one just inside the true gap may be missed."], "on DD-RSH-CAM": ["Our DFT code then relaxed the perfect cell and five of the defect's structures in DD-RSH-CAM, on the same lattice. The perfect cell's atoms moved by up to 0.01 Å, which gained 0.05 eV, and the defect's structures were given the same moves beforehand. The valence-band top and the gap of 9.24 eV are DD-RSH-CAM's by our DFT code for the crystal's own cell, whose atoms were relaxed likewise, but on a k-mesh and with its symmetry kept. That narrowed the gap by 0.02 eV. DD-RSH-CAM's share of exact exchange falls from 100% at short range to 34% at long range, which is the inverse of the crystal's electronic permittivity, and is half way between at 0.3 Å.", "At each structure's end our DFT code searched for a lower electronic state, with the net spin free. The atoms were held in that search, so it can miss a state that is lower only once they have moved. For the states that count it found none more than 0.03 eV lower.", "With r²SCAN, VASP also relaxed the states that are stable or nearly so in a larger supercell, of 182 atoms whose images lie 12.8 Å apart, and corrected them likewise. That changed their energies by −0.15 eV at +2, −0.07 eV at +1, −0.08 eV at 0 and −0.17 eV at −1. DD-RSH-CAM wasn't run in that cell, and its energies at those charges are given the same changes. Any other charge takes the change of the nearest one that was repeated.", "As the Fermi level rises through the gap, the defect's charge goes from +2 to +1, then 0, then −1. (+2/+1) lies 5.41 eV above the valence-band top and 3.82 eV below the conduction-band bottom. (+1/0) lies 6.57 eV above the valence-band top and 2.67 eV below the conduction-band bottom. (0/−1) lies 7.62 eV above the valence-band top and 1.61 eV below the conduction-band bottom.", "Counting from the valence-band top, the study from r²SCAN's energies, in HSE06's gap of 7.2 eV, has (+2/+1) at 4.18 eV; (+1/0) at 5.24 eV; (0/−1) at 6.18 eV. That puts (+2/+1) 3.00 eV, (+1/0) 1.94 eV and (0/−1) 1.00 eV below HSE06's conduction-band bottom.", "At a charge of +2, it has 6 O at 1.96 Å, where Al had 6 O at 1.91 Å. At a charge of +1, with one unpaired electron and 74% of the atoms' spin on one Ta, it has 6 O at 1.98 to 2.06 Å, where Al had 6 O at 1.91 Å. At a charge of 0, with two unpaired electrons and 73% of the atoms' spin on one Ta, it has 6 O at 2.08 to 2.15 Å, where Al had 6 O at 1.91 Å. At a charge of −1, with three unpaired electrons and 69% of the atoms' spin on one Ta, it has 6 O at 2.18 Å, where Al had 6 O at 1.91 Å.", "The defect's own relaxation in DD-RSH-CAM gained 0.03 eV at +2, 0.03 eV at +1, 0.03 eV at 0, 0.03 eV at −1 and 0.01 eV at −2.", "At a charge of +1 the defect can capture a hole from the valence-band top, which frees 5.41 eV. The atoms then move, by 1.3 amu^½ Å in mass-weighted distance, and give 1.36 eV to phonons, so the emission peaks at 4.05 eV. Of that relaxation, 0.47 eV is the correction for the cell's size, mostly for the ions' polarisation beyond it. The motion and its forces are only those within the cell. By the forces that set off that motion, the phonons' mean energy is 85 meV, and so the Huang–Rhys factor is 16. That makes the band 0.80 eV wide at half its height in the cold, and 0.83 eV at 300 K. The two states' parabolas cross 3.0 eV up, which is the classical barrier to capture without light. Any error in DD-RSH-CAM's gap passes into these energies. Stiff modes rule the phonons' mean energy, so the Huang–Rhys factor is a lower bound. This isn't the light of a transition within Ta's own d or f shells, which wasn't calculated. This hybrid's light, as it's calculated here, wasn't checked against measurement.", "Where Ta has a partly filled d or f shell, its levels are less sure, since its starting structures and spins come from semilocal functionals, and a hybrid too can misplace such a shell.", "In our tests on oxides of Zn, Cd or main-group metals, DD-RSH-CAM's gap was usually wider than the measured one, in nine of them by 0.7 eV on average. So this gap may be too wide, and levels may lie nearer one edge or both than is given."]}, "run_times": ["HSE06 single point, with a search for lower states, in our DFT code, 2 runs (84 atoms): 163 s each on 8 vCPUs (AMD EPYC, Intel Xeon).", "HSE06 relaxation, with a search for lower states, in our DFT code, 6 runs (84 atoms): 75 to 2,232 s each on 8 vCPUs (AMD EPYC, Intel Xeon).", "HSE06 band edges of the host in our DFT code (14 atoms): 12 s on 16 vCPUs (AMD EPYC).", "HSE06 relaxation of the host's own cell in our DFT code (14 atoms): 20 s on 8 vCPUs (AMD EPYC).", "HSE06 band edges of the host in our DFT code (14 atoms): 80 s on 8 vCPUs (Intel Xeon).", "DD-RSH-CAM single point, with a search for lower states, in our DFT code, 2 runs (84 atoms): 267 to 335 s each on 8 vCPUs (AMD EPYC, Intel Xeon).", "DD-RSH-CAM relaxation, with a search for lower states, in our DFT code, 6 runs (84 atoms): 305 to 3,112 s each on 8 vCPUs (AMD EPYC, Intel Xeon).", "DD-RSH-CAM band edges of the host in our DFT code (14 atoms): 18 s on 16 vCPUs (AMD EPYC).", "DD-RSH-CAM relaxation of the host's own cell in our DFT code (14 atoms): 108 s on 8 vCPUs (Intel Xeon).", "DD-RSH-CAM band edges of the host in our DFT code (14 atoms): 52 s on 8 vCPUs (AMD EPYC).", "HSE06 single point of a reference in our DFT code, 2 runs (1 atoms): 11 to 27 s each on 8 vCPUs (AMD EPYC).", "r²SCAN single point, with a search for lower states, in our DFT code, 5 runs (84 atoms): 34 to 93 s each on 8 vCPUs (AMD EPYC).", "r²SCAN single point of a reference in our DFT code, 2 runs (1 atoms): 3 to 4 s each on 8 vCPUs (AMD EPYC).", "G₀W₀ of the host in our DFT code (14 atoms): 7 s on 16 vCPUs (AMD EPYC).", "G₀W₀ of a doped supercell in our DFT code (84 atoms): 60 s on 16 vCPUs (Intel Xeon)."]}